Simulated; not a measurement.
{"formula": "Ti3GeN", "space_group": "Cmcm", "property": "optical response and colour of a metal", "method": {"name": "r²SCAN", "program": "dft", "known_error": "In our tests on 21 metals, its reflectance near 633 nm missed the measured one by 4 percentage points in the median, but by 19 to 28 in copper, TiN and AuAl₂, and in an earlier test by 38 in VN."}, "notes": ["The spectrum is that of independent particles, without local fields or spin–orbit coupling. The free electrons' damping isn't calculated, but taken as 0.1 eV. The transitions between bands are smeared by 0.1 eV, and their lifetimes, which would smooth peaks and dips, are left out.", "A reflectance is a flat surface's at normal incidence, and the colour is that of its mirror reflection in daylight. They and ε are means over polarisations. The film is free-standing and has that mean ε, and the sunlight is AM1.5G. The sphere is far smaller than the wavelength, and a value for a range is a mean over photon energy.", "The lowest plasmon is taken as the first energy at which ε₁ rises through zero with an ε₂ under 2, or under 5 if that zero is sharp. The strongest peak of energy loss can lie far higher. Over 8 eV ε₁ often grazes zero, so the plasmon can be many eV wide, and another zero could have counted. Its energy hasn't been tested against measurement."], "values": {"unscreened_plasma_energy_of_free_electrons_eV": 3.26, "least_unscreened_plasma_energy_over_polarisations_eV": 2.2, "polarisation_of_plasmon_and_onset": "along a", "lowest_plasmon_eV": 16.83, "interband_onset_eV": null, "reflectance_percent": {"450 nm": 45, "550 nm": 47, "633 nm": 52, "650 nm": 53}, "permittivity_at_633_nm": {"ε1": 0.05, "ε2": 18}, "interband_ε2": {"0.5 eV": 55, "0.75 eV": 36, "1 eV": 31, "1.25 eV": 27, "1.5 eV": 24, "2 eV": 17, "3 eV": 15, "5 eV": 10}, "colour_CIELAB": {"L*": 75, "a*": 3, "b*": 3, "C*": 4}, "sunlight_absorbed_by_an_opaque_piece_percent": 46, "daylight_through_a_10_nm_film_percent": 29, "width_of_hyperbolic_range_eV": 0.0, "absorption_of_a_small_sphere_in_water_um2_per_um3": {"400 to 700 nm": 15, "700 to 1350 nm": 5.4}, "mean_interband_ε2_from_800_to_2500_nm": 33}, "structure": {"cell": {"a": 3.17, "b": 10.455, "c": 8.065}, "sites": [["Ti", "4c", 0, 0.049, 0.25], ["Ti", "8f", 0, 0.373, 0.0479], ["Ge", "4c", 0, 0.7459, 0.25], ["N", "4a", 0, 0, 0]], "relaxed_in": "r²SCAN", "starting_structure": "a calculated one, made by putting other elements into a structure from the Materials Project or the Crystallography Open Database and relaxing it with the learned potential PET-OMat"}, "ground_state": {"method": "r²SCAN", "program": "dft", "energy_above_hull_meV_per_atom": 0, "magnetic_order": "none"}, "notes_on_the_results": {"notes": ["The free electrons' plasma energy is 3.26 eV (4.5 along a, 2.2 along b and 2.6 along c). The plasmon is given for light polarised along a, where the crystal conducts best. That polarisation's ε₁ first rises through zero at 1.96 eV, but with an ε₂ of 14 that is too damped to count as a plasmon. The lowest zero that is sharp, or has little loss, is the plasmon at 16.83 eV.", "Up to 8 eV, the mean ε₂ of the transitions between bands has local peaks of 11 at 5.3 eV and 9.1 at 6.6 eV. For light polarised along a, the ε₂ of the transitions between bands is already over 1 at 0.3 eV, the lowest energy that is looked at, so no onset is given. A clear window, in which it stays under 1 just above the plasmon, is looked for only where the plasmon lies under 5 eV.", "At 633 nm, by axis, ε is 0.01 + 14i along a, 2.6 + 20i along b and −2.5 + 20i along c. Depending on the polarisation, it reflects 48% along a, 52% along b and 56% along c, a contrast of 9 points by the unrounded values.", "The absorption of a small sphere of it in water has no strong, clear peak between 0.5 and 5 eV, but rises to 41 μm² per μm³ by 5 eV. The sphere's plasmon needs ε₁ near −3.5 and a small ε₂.", "From 0.60 eV to 2.29 eV, ε₁ is negative for one polarisation and positive for another, and that is the widest of several such stretches. But to count as hyperbolic it has to be larger in size than ε₂ in both, and no such range is 0.05 eV wide. Within that stretch it comes nearest at 0.96 eV, where ε is −12 + 30i along a, 3.2 + 39i along b and 11 + 31i along c."]}, "run_times": {"this_property": ["r²SCAN single point with independent-particle optics (10 atoms, 432 k-points, 73 empty bands): 39 min on 4 vCPUs (AMD EPYC)."]}}